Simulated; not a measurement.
{"formula": "BeS", "space_group": "F-43m", "property": "barrier to an ion's migration", "of": {"ion": "Be", "charge": 2, "mechanism": "interstitial", "path": "the easiest"}, "method": {"name": "HSE06 in a supercell, on paths from nudged elastic bands in the learned potential PET-MAD", "program": "The DFT code, with UPET 0.3.1 and ASE 3.30 for the paths", "known_error": "In our tests on 21 barriers of charged defects in insulators, nearly all of them vacancies, HSE06 missed the measured one by 0.16 eV on average and was too low in 17, where r²SCAN missed by 0.13 eV."}, "notes": ["The barrier is the least energy, above the lowest form of one isolated interstitial, at which the hops that were found join into an endless path. The energy to make the interstitial, its binding to other defects, and zero-point motion are left out.", "The potential's own values and the hops' lengths come from structures that the learned potential PET-MAD relaxed and DFT didn't. The potential was trained on r²SCAN, and has no notion of charge.", "HSE06 samples the supercell's whole zone with one special k-point.", "Within one search, any second potential only recalculates the energies, with no atom moved, and its figures aren't given here.", "Fixed settings of the search for hops, unless a run says otherwise: BFGS relaxes the defect's forms to 0.015 eV/Å or for 150 steps, whichever comes first. A band starts with 5 to 9 images between its ends, and has springs of 1 eV/Å² and the improved tangent. FIRE moves it to 0.3 eV/Å or for 25 steps, and then, with its top image climbing and looser limits for the others, to 0.04 eV/Å or for 80 steps. A band that passes a resting place is split there. A top image that hasn't settled is then moved on its own, by BFGS. A hop is given up if its ends relax to other places, if over 0.12 eV/Å is left on its top image, or if an atom jumps over 2.2 Å between images. In a larger cell BFGS relaxes each form and saddle to 0.01 eV/Å or for 110 steps, with a saddle kept from moving along its band. Any band still running 120 minutes into the search is stopped, and so is any relaxation at 180 minutes.", "Fixed settings of DFT's correction of a hop: it takes up to 10 quasi-Newton steps, which start from the potential's force constants and move no atom over 0.2 Å. They end once the next is predicted to change the energy by under 0.02 eV, or 0.06 after the last that is allowed, and that change is added. A saddle whose first forces reach 0.15 eV/Å (rms) is also tested by a step off it, if any step is left. HSE06 takes its own such steps after the semilocal functional's, from that one's geometry and force constants wherever it has settled the cell.", "The remaining notes are on the crystal's structure and ground state.", "The gap in r²SCAN is typically 20 to 30% too narrow, by our tests."], "caution": "Some of these results are doubtful; see the notes after them.", "values": {"barrier_eV": 0.78, "path_crosses_the_crystal": "in all three directions", "hops_calculated_in_DFT": [{"between": "form A and form B", "length_Å": 2.1, "direction": "along ⟨111⟩", "saddle_above_the_lowest_form_eV": 0.78}], "energy_above_the_lowest_form_eV": {"form A": 0.0, "form B": 0.75}, "neighbours_of_the_moving_ion": {"at_the_limiting_saddle": "3 S at 2.13 Å and 3 Be at 2.21 Å", "nearest_other_atom_there": "Be at 2.67 Å", "nearest_S_there_had_they_not_moved": "2.17 Å"}, "by_the_learned_potential_alone": {"barrier_without_size_correction_eV": null, "energies_along_the_limiting_hop_without_size_correction_eV": [0.0, 0.28, 0.72, 0.89, 0.9, 0.83, 0.78], "limiting_hop_bows_by_Å": 0.0}}, "structure": {"cell": {"a": 4.869}, "sites": [["Be", "4a", 0, 0, 0], ["S", "4c", 0.25, 0.25, 0.25]], "relaxed_in": "r²SCAN", "starting_structure": "a measured one from the Crystallography Open Database"}, "ground_state": {"method": "r²SCAN", "program": "dft", "energy_above_hull_meV_per_atom": 0, "magnetic_order": "none"}, "notes_on_the_results": {"notes": ["The supercell has 54 atoms and repeats every 10.3 Å, with the crystal's lattice held. The interstitial is made by adding Be²⁺, against a uniform background charge, so no polaron goes with it. The lattice is r²SCAN's, and HSE06's own could give another barrier. The potential has no notion of charge, so its own energies may be those of another charge.", "As the potential relaxes it in this supercell, without DFT, the interstitial can rest in several forms. Form A is at (0.00, 0.00, 0.50), with 4 S at 2.08 Å and 6 Be at 2.55 Å. Form B, which is 0.78 eV higher, is at (0.25, 0.25, 0.75), with 6 S at 2.39 Å and 4 Be at 2.26 Å.", "For the interstitial, DFT's energy is that of a structure which the potential relaxed and DFT didn't, since DFT's forces on it were already small.", "The barrier isn't corrected for the strain between the defect and its periodic copies, which is often worth 0.1 eV. The potential's correction, from a cell of 324 atoms (17.9 Å), wasn't applied, since its energies, on structures that it relaxed and DFT didn't, shift there against each other by up to 0.16 eV, which is more than strain would explain, so the cell's size may matter more than usual.", "For comparison, r²SCAN by the DFT code puts the limiting saddle 0.82 eV above the same form of the interstitial, in the same supercell, where HSE06 has 0.78. The semilocal functional's forces were already small for the interstitial, which it left as the potential had relaxed it.", "On the interstitial as the potential had relaxed it, HSE06 found forces of 0.09 eV/Å (rms), so small that the gain from relaxing was only estimated. On the saddle as r²SCAN had relaxed it, HSE06 found forces of 0.04 eV/Å (rms), so small that the gain from relaxing was only estimated.", "The potential's own barrier has no value, since the interstitial's forms shift against each other by 0.16 eV between supercells of 54 and 324 atoms. Taken as they stand, its energies give 0.90 eV in this supercell.", "The search follows a limited number of forms and hops, and can miss a lower path. Of 2 candidate hops, 1 was followed to a saddle."]}, "run_times": {"this_property": ["HSE06 single point, 5 runs: from 3 s (2 atoms, 5×5×5 k-mesh) to 22 s (55 atoms, 1 k-point, charged cell) on 16 vCPUs, summing to 61 s.", "r²SCAN single point, 5 runs: from 3 s (2 atoms, 5×5×5 k-mesh) to 13 s (55 atoms, 1 k-point, charged cell) on 4 vCPUs (Intel Xeon), summing to 50 s.", "The learned potential PET-MAD, relaxations and nudged elastic bands for an interstitial's hops (55 atoms, at least 1 path, minima and saddles relaxed again with 325 atoms): 74 s on 16 vCPUs (AMD EPYC).", "The learned potential PET-MAD, finite-difference Hessian to precondition DFT's steps, 3 runs (55 atoms): 35 to 38 s each on 4 vCPUs (AMD EPYC), summing to 1.8 min.", "Together these used 47 vCPU-minutes."]}}